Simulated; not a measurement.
{"series": "Core levels of the products of the adsorption of the methylaluminium chlorides on bare AlN(10-10)", "what_changes": "the number of Cl", "about": "These values are gathered from the members' own records, and the series may have further members that aren't given here. A pair of members is compared in the methods that have both. The methods disagree on it if two put it in opposite orders, each by more than any stated margin, and it's otherwise too close to tell if one is within that margin. Signs are counted likewise. A percentage is null where the mean size is within the margin. Agreement between methods doesn't show that they're right.", "quantities": [{"quantity": "Al 2p3/2 binding energy from the clean face's vacuum level, in eV", "methods_and_checks": ["Plane-wave PAW DFT in VASP 6.6.1, as the difference of total energies with and without a core hole, corrected on a surface for the hole's periodic images. Each functional takes the same structure, which r²SCAN+rVV10 in our DFT code relaxed, mostly from a learned potential's proposal. Each element's binding energies are tied to one measured line, so the functionals' agreement on their size shows little, and it's their changes between members that test them. The runs have a frozen core, and on our test molecules r²SCAN's 2p shifts of Al, Si, P and S were on average 6 to 7% larger than all-electron PySCF's, by up to 0.6 eV, and some metals' were off by as large a share or more. A small shift whose initial- and final-state parts nearly cancel can be off by a larger one. A member with unlike atoms of an element gives the sort that its note names. Unless the quantity names an element, that atom can be of another element from one member to the next, as the one that binds comes first. Outside metals each face has its own zero, its vacuum level, so a change of binding energy between faces includes that of their potentials, and spectra wouldn't show it as it stands. Members can differ in their site and coverage, and their own records have the known errors."], "members": [{"member": "AlMe3", "note": "2p3/2 of Al in C2H6Al, bonded to 2 C, and to 2 N of the surface; its sort is unchecked against measurements", "r²SCAN": 78.57, "HSE06": 78.49, "PBEsol": 78.46}, {"member": "AlMe2Cl", "note": "2p3/2 of Al in CH3AlCl, bonded to C and Cl, and to 2 N and Al of the surface; its sort is unchecked against measurements", "r²SCAN": 78.87, "HSE06": 78.8, "PBEsol": 78.75}, {"member": "AlCl3", "note": "2p3/2 of Al in AlCl2, bonded to 2 Cl, and to 2 N and Al of the surface; its sort is unchecked against measurements", "r²SCAN": 79.89, "HSE06": 79.8, "PBEsol": 79.68}], "agreement": {"margin": 0.1, "all methods": {"on_each_member's_sign": {"agree": 3, "disagree": 0}, "on_each_pair's_order": {"agree": 3, "disagree": 0}}, "HSE06 against r²SCAN": {"on_each_member's_sign": {"agree": 3, "disagree": 0}, "on_each_pair's_order": {"agree": 3, "disagree": 0}, "mean_difference": -0.08, "mean_absolute_difference_as_percent_of_the_mean_size": 0.1, "mean_absolute_difference_in_changes_between_members_as_percent_of_their_mean_size": 1.5}, "PBEsol against r²SCAN": {"on_each_member's_sign": {"agree": 3, "disagree": 0}, "on_each_pair's_order": {"agree": 3, "disagree": 0}, "mean_difference": -0.147, "mean_absolute_difference_as_percent_of_the_mean_size": 0.2, "mean_absolute_difference_in_changes_between_members_as_percent_of_their_mean_size": 7.6}}}, {"quantity": "shift of the named atom's line from the free molecule's, in eV", "methods_and_checks": ["Plane-wave PAW DFT in VASP 6.6.1, as the difference of total energies with and without a core hole, corrected on a surface for the hole's periodic images. Each functional takes the same structure, which r²SCAN+rVV10 in our DFT code relaxed, mostly from a learned potential's proposal. Each element's binding energies are tied to one measured line, so the functionals' agreement on their size shows little, and it's their changes between members that test them. The runs have a frozen core, and on our test molecules r²SCAN's 2p shifts of Al, Si, P and S were on average 6 to 7% larger than all-electron PySCF's, by up to 0.6 eV, and some metals' were off by as large a share or more. A small shift whose initial- and final-state parts nearly cancel can be off by a larger one. A member with unlike atoms of an element gives the sort that its note names. Unless the quantity names an element, that atom can be of another element from one member to the next, as the one that binds comes first. Outside metals each face has its own zero, its vacuum level, so a change of binding energy between faces includes that of their potentials, and spectra wouldn't show it as it stands. Members can differ in their site and coverage, and their own records have the known errors."], "members": [{"member": "AlMe3", "note": "2p3/2 of Al in C2H6Al, bonded to 2 C, and to 2 N of the surface; counted from free AlMe3's Al bonded to 3 C; its sort is unchecked against measurements", "r²SCAN": -0.77, "HSE06": -0.81, "PBEsol": -0.85}, {"member": "AlMe2Cl", "note": "2p3/2 of Al in CH3AlCl, bonded to C and Cl, and to 2 N and Al of the surface; counted from free AlMe2Cl's Al bonded to 2 C and Cl; its sort is unchecked against measurements", "r²SCAN": -1.59, "HSE06": -1.64, "PBEsol": -1.61}, {"member": "AlCl3", "note": "2p3/2 of Al in AlCl2, bonded to 2 Cl, and to 2 N and Al of the surface; counted from free AlCl3's Al bonded to 3 Cl; its sort is unchecked against measurements", "r²SCAN": -2.75, "HSE06": -2.84, "PBEsol": -2.73}], "agreement": {"margin": 0.1, "all methods": {"on_each_member's_sign": {"agree": 3, "disagree": 0}, "on_each_pair's_order": {"agree": 3, "disagree": 0}}, "HSE06 against r²SCAN": {"on_each_member's_sign": {"agree": 3, "disagree": 0}, "on_each_pair's_order": {"agree": 3, "disagree": 0}, "mean_difference": -0.06, "mean_absolute_difference_as_percent_of_the_mean_size": 3.5, "mean_absolute_difference_in_changes_between_members_as_percent_of_their_mean_size": 2.5}, "PBEsol against r²SCAN": {"on_each_member's_sign": {"agree": 3, "disagree": 0}, "on_each_pair's_order": {"agree": 3, "disagree": 0}, "mean_difference": -0.0267, "mean_absolute_difference_as_percent_of_the_mean_size": 2.3, "mean_absolute_difference_in_changes_between_members_as_percent_of_their_mean_size": 5.1}}}, {"quantity": "C 1s binding energy from the clean face's vacuum level, in eV", "methods_and_checks": ["Plane-wave PAW DFT in VASP 6.6.1, as the difference of total energies with and without a core hole, corrected on a surface for the hole's periodic images. Each functional takes the same structure, which r²SCAN+rVV10 in our DFT code relaxed, mostly from a learned potential's proposal. Each element's binding energies are tied to one measured line, so the functionals' agreement on their size shows little, and it's their changes between members that test them. The runs have a frozen core, and on our test molecules r²SCAN's 2p shifts of Al, Si, P and S were on average 6 to 7% larger than all-electron PySCF's, by up to 0.6 eV, and some metals' were off by as large a share or more. A small shift whose initial- and final-state parts nearly cancel can be off by a larger one. A member with unlike atoms of an element gives the sort that its note names. Unless the quantity names an element, that atom can be of another element from one member to the next, as the one that binds comes first. Outside metals each face has its own zero, its vacuum level, so a change of binding energy between faces includes that of their potentials, and spectra wouldn't show it as it stands. Members can differ in their site and coverage, and their own records have the known errors."], "members": [{"member": "AlMe3", "note": "1s of C in CH3, bonded to 3 H, and to Al of the surface; its sort is unchecked against measurements", "r²SCAN": 287.76, "HSE06": 287.76, "PBEsol": 287.89}, {"member": "AlMe2Cl", "note": "1s of C in CH3, bonded to 3 H, and to Al of the surface; its sort is unchecked against measurements", "r²SCAN": 287.48, "HSE06": 287.48, "PBEsol": 287.63}], "agreement": {"margin": 0.1, "all methods": {"on_each_member's_sign": {"agree": 2, "disagree": 0}, "on_each_pair's_order": {"agree": 1, "disagree": 0}}, "HSE06 against r²SCAN": {"on_each_member's_sign": {"agree": 2, "disagree": 0}, "on_each_pair's_order": {"agree": 1, "disagree": 0}, "mean_difference": 0.0, "mean_absolute_difference_as_percent_of_the_mean_size": 0.0, "mean_absolute_difference_in_changes_between_members_as_percent_of_their_mean_size": 0.0}, "PBEsol against r²SCAN": {"on_each_member's_sign": {"agree": 2, "disagree": 0}, "on_each_pair's_order": {"agree": 1, "disagree": 0}, "mean_difference": 0.14, "mean_absolute_difference_as_percent_of_the_mean_size": 0.0, "mean_absolute_difference_in_changes_between_members_as_percent_of_their_mean_size": 7.1}}}, {"quantity": "shift from the substrate's own line, of a surface atom that the species has changed, in eV", "methods_and_checks": ["Plane-wave PAW DFT in VASP 6.6.1, as the difference of total energies with and without a core hole, corrected on a surface for the hole's periodic images. Each functional takes the same structure, which r²SCAN+rVV10 in our DFT code relaxed, mostly from a learned potential's proposal. Each element's binding energies are tied to one measured line, so the functionals' agreement on their size shows little, and it's their changes between members that test them. The runs have a frozen core, and on our test molecules r²SCAN's 2p shifts of Al, Si, P and S were on average 6 to 7% larger than all-electron PySCF's, by up to 0.6 eV, and some metals' were off by as large a share or more. A small shift whose initial- and final-state parts nearly cancel can be off by a larger one. A member with unlike atoms of an element gives the sort that its note names. Unless the quantity names an element, that atom can be of another element from one member to the next, as the one that binds comes first. Outside metals each face has its own zero, its vacuum level, so a change of binding energy between faces includes that of their potentials, and spectra wouldn't show it as it stands. Members can differ in their site and coverage, and their own records have the known errors."], "members": [{"member": "AlMe3", "note": "2p3/2 of surface Al bonded to 3 N, and to C of the species; the mean of 1 at -0.08 and 1 at 0.78 in r²SCAN; its sort is unchecked against measurements", "r²SCAN": 0.35, "HSE06": 0.37, "PBEsol": 0.33}, {"member": "AlMe2Cl", "note": "2p3/2 of surface Al bonded to 3 N, and to C of the species; its sort is unchecked against measurements", "r²SCAN": 0.06, "HSE06": 0.08, "PBEsol": 0.06}, {"member": "AlCl3", "note": "2p3/2 of surface Al bonded to 3 N, and to Cl of the species; the mean of 1 at 0.74 and 2 at 1.25 in r²SCAN; its sort is unchecked against measurements", "r²SCAN": 1.08, "HSE06": 1.12, "PBEsol": 1.0}], "agreement": {"margin": 0.1, "all methods": {"on_each_member's_sign": {"agree": 2, "disagree": 0, "too_close_to_tell": 1}, "on_each_pair's_order": {"agree": 3, "disagree": 0}}, "HSE06 against r²SCAN": {"on_each_member's_sign": {"agree": 2, "disagree": 0, "too_close_to_tell": 1}, "on_each_pair's_order": {"agree": 3, "disagree": 0}, "mean_difference": 0.0267, "mean_absolute_difference_as_percent_of_the_mean_size": 5.4, "mean_absolute_difference_in_changes_between_members_as_percent_of_their_mean_size": 2.0}, "PBEsol against r²SCAN": {"on_each_member's_sign": {"agree": 2, "disagree": 0, "too_close_to_tell": 1}, "on_each_pair's_order": {"agree": 3, "disagree": 0}, "mean_difference": -0.0333, "mean_absolute_difference_as_percent_of_the_mean_size": 6.7, "mean_absolute_difference_in_changes_between_members_as_percent_of_their_mean_size": 7.8}}}, {"quantity": "Cl 2p3/2 binding energy from the clean face's vacuum level, in eV", "methods_and_checks": ["Plane-wave PAW DFT in VASP 6.6.1, as the difference of total energies with and without a core hole, corrected on a surface for the hole's periodic images. Each functional takes the same structure, which r²SCAN+rVV10 in our DFT code relaxed, mostly from a learned potential's proposal. Each element's binding energies are tied to one measured line, so the functionals' agreement on their size shows little, and it's their changes between members that test them. The runs have a frozen core, and on our test molecules r²SCAN's 2p shifts of Al, Si, P and S were on average 6 to 7% larger than all-electron PySCF's, by up to 0.6 eV, and some metals' were off by as large a share or more. A small shift whose initial- and final-state parts nearly cancel can be off by a larger one. A member with unlike atoms of an element gives the sort that its note names. Unless the quantity names an element, that atom can be of another element from one member to the next, as the one that binds comes first. Outside metals each face has its own zero, its vacuum level, so a change of binding energy between faces includes that of their potentials, and spectra wouldn't show it as it stands. Members can differ in their site and coverage, and their own records have the known errors."], "members": [{"member": "AlMe2Cl", "note": "2p3/2 of Cl in CH3AlCl, bonded to Al, and to Al of the surface; its sort is unchecked against measurements", "r²SCAN": 204.74, "HSE06": 204.67, "PBEsol": 204.72}, {"member": "AlCl3", "note": "2p3/2 of Cl, bonded to 2 Al of the surface; its sort is unchecked against measurements", "r²SCAN": 203.72, "HSE06": 203.64, "PBEsol": 203.76}], "agreement": {"margin": 0.1, "all methods": {"on_each_member's_sign": {"agree": 2, "disagree": 0}, "on_each_pair's_order": {"agree": 1, "disagree": 0}}, "HSE06 against r²SCAN": {"on_each_member's_sign": {"agree": 2, "disagree": 0}, "on_each_pair's_order": {"agree": 1, "disagree": 0}, "mean_difference": -0.075, "mean_absolute_difference_as_percent_of_the_mean_size": 0.0, "mean_absolute_difference_in_changes_between_members_as_percent_of_their_mean_size": 1.0}, "PBEsol against r²SCAN": {"on_each_member's_sign": {"agree": 2, "disagree": 0}, "on_each_pair's_order": {"agree": 1, "disagree": 0}, "mean_difference": 0.01, "mean_absolute_difference_as_percent_of_the_mean_size": 0.0, "mean_absolute_difference_in_changes_between_members_as_percent_of_their_mean_size": 5.9}}}]}